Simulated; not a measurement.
{"formula": "Ti2Sn3O10", "space_group": "Cmm2", "property": "Mössbauer parameters", "of": {"nucleus": "119Sn"}, "method": {"name": "r²SCAN", "program": "dft", "known_error": "In our tests its isomer shifts missed 27 measured ones by 0.12 mm/s on average, and its splittings were typically a quarter off, and too large for tin(II)."}, "notes": ["The parameters are for atoms at rest. Velocities are for the γ ray of 23.87 keV. The splitting has the sign of eQVzz, for the excited level's tabulated quadrupole moment Q of −132 mb (Stone, IAEA, INDC(NDS)-0833, 2021). A site's number counts its element's sites in the structure's order.", "The isomer shift is against CaSnO₃ or SnO₂, from the density at the nucleus by a straight line that is fitted to the measured shifts of 27 sites. How well it ranks similar crystals hasn't been tested.", "Spin–orbit coupling is left out, which can move the gradients at and beside Sn. In our tests it moved some heavy elements' by next to nothing, and Bi's in Bi₂Se₃ by over half.", "The remaining notes are on the crystal's structure and ground state.", "The gap in r²SCAN is typically 20 to 30% too narrow, by our tests."], "values": {"sites": {"Sn1": {"isomer_shift_mm_per_s": 0.06, "quadrupole_splitting_mm_per_s": -0.45, "Vzz_1e21_V_per_m2": 5.41, "asymmetry": 0.09, "Vzz_axis": "along b"}, "Sn2": {"isomer_shift_mm_per_s": 0.04, "quadrupole_splitting_mm_per_s": -0.6, "Vzz_1e21_V_per_m2": 7.21, "asymmetry": 0.17, "Vzz_axis": "along b"}, "Sn3": {"isomer_shift_mm_per_s": 0.09, "quadrupole_splitting_mm_per_s": 0.55, "Vzz_1e21_V_per_m2": -6.11, "asymmetry": 0.75, "Vzz_axis": "along c"}, "Sn4": {"isomer_shift_mm_per_s": 0.06, "quadrupole_splitting_mm_per_s": -0.43, "Vzz_1e21_V_per_m2": 5.06, "asymmetry": 0.4, "Vzz_axis": "along a"}, "Sn5": {"isomer_shift_mm_per_s": 0.05, "quadrupole_splitting_mm_per_s": -0.45, "Vzz_1e21_V_per_m2": 5.37, "asymmetry": 0.21, "Vzz_axis": "along a"}, "Sn6": {"isomer_shift_mm_per_s": 0.05, "quadrupole_splitting_mm_per_s": -0.46, "Vzz_1e21_V_per_m2": 5.34, "asymmetry": 0.47, "Vzz_axis": "along a"}}, "mean_isomer_shift_mm_per_s": 0.06}, "structure": {"cell": {"a": 6.634, "b": 6.643, "c": 15.552}, "sites": [["Ti", "2a", 0, 0, 0], ["Ti", "2a", 0, 0, 0.1942], ["Ti", "2a", 0, 0, 0.5923], ["Ti", "2b", 0, 0.5, 0.4989], ["Sn", "2a", 0, 0, 0.3975], ["Sn", "2a", 0, 0, 0.7962], ["Sn", "2b", 0, 0.5, 0.0977], ["Sn", "2b", 0, 0.5, 0.2973], ["Sn", "2b", 0, 0.5, 0.692], ["Sn", "2b", 0, 0.5, 0.8984], ["O", "4d", 0.297, 0, 0.1965], ["O", "4d", 0.2971, 0, 0.9987], ["O", "4d", 0.3008, 0, 0.5899], ["O", "4d", 0.3058, 0, 0.7954], ["O", "4d", 0.3085, 0, 0.4012], ["O", "4e", 0, 0.1869, 0.0973], ["O", "4e", 0, 0.1912, 0.2928], ["O", "4e", 0, 0.191, 0.6906], ["O", "4e", 0, 0.1909, 0.9018], ["O", "4e", 0, 0.1989, 0.5008]], "relaxed_in": "r²SCAN", "starting_structure": "a calculated one from the Materials Project"}, "ground_state": {"method": "r²SCAN", "program": "dft", "energy_above_hull_meV_per_atom": 32, "magnetic_order": "none"}, "notes_on_the_results": {"notes": ["By Löwdin's projections, Sn1's valence shell holds 0.81 s and 1.44 p electrons, of which the p orbital along the axis of Vzz holds 0.46 electrons, and the two across it 0.49 each on average; Sn2's valence shell holds 0.80 s and 1.43 p electrons, of which the p orbital along the axis of Vzz holds 0.46 electrons, and the two across it 0.49 each on average; Sn3's valence shell holds 0.80 s and 1.45 p electrons, of which the p orbital along the axis of Vzz holds 0.49 electrons, and the two across it 0.48 each on average. These counts move charge from anions to cations, so they compare only between sites with like neighbours, and to about 0.03 electron. In our tests an imbalance of under 0.2 electron followed the gradient poorly. In a few test crystals an s electron was worth about +3.6 mm/s of shift, and a p electron −0.4."]}, "run_times": {"this_property": ["r²SCAN single point with electric field gradients (30 atoms, 120 k-points): 19 s on 16 vCPUs (AMD EPYC).", "r²SCAN single point (30 atoms, 120 k-points): 26 s on 16 vCPUs (AMD EPYC).", "Together these used 12 vCPU-minutes."]}}